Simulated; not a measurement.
{"formula": "ScNbIr2Bi2", "space_group": "Pmn2_1", "property": "spin–orbit splittings at the band edges", "method": {"name": "r²SCAN with spin–orbit coupling", "program": "dft", "known_error": "In our tests on 11 semiconductors with no atom heavier than tellurium, r²SCAN's split-off energies were typically 5% under the measured ones (in Carrier and Wei, arXiv:cond-mat/0403409), while its gaps are usually too narrow, and its spin splittings have had only one test against measurement (Sakano et al., arXiv:1205.3005)."}, "notes": ["The bands, and so the gap, were made self-consistent with spin–orbit coupling, with no atom moved.", "Coordinates of k are in the reciprocal axes of the conventional cell.", "The remaining notes are on the crystal's structure and ground state.", "Without spin–orbit coupling, the gap in r²SCAN of a compound of Pb, Bi or Po can be far wider than the real one, as it is in PbTe and Bi₂Te₃."], "caution": "Some of these results are doubtful; see the notes after them.", "structure": {"cell": {"a": 4.511, "b": 9.007, "c": 6.37}, "sites": [["Sc", "2a", 0, 0.1249, 0], ["Nb", "2a", 0, 0.6229, 0.023], ["Ir", "2a", 0, 0.3871, 0.2813], ["Ir", "2a", 0, 0.8603, 0.2437], ["Bi", "2a", 0, 0.1185, 0.4969], ["Bi", "2a", 0, 0.6327, 0.5292]], "relaxed_in": "r²SCAN", "starting_structure": "a calculated one from the Open Quantum Materials Database"}, "values": {"r²SCAN_gap_without_the_coupling_eV": 0.51, "r²SCAN_gap_with_the_coupling_eV": 0.48, "valence_top_at": "near k = (0, 0.02, 0)", "conduction_bottom_at": "near k = (0, 0.02, 0)", "valence_spin_splitting_meV": 0, "valence_spin_splitting_coefficient_α_eV_Å": 0.29, "conduction_spin_splitting_meV": 10, "conduction_spin_splitting_coefficient_α_eV_Å": 0.35}, "ground_state": {"method": "r²SCAN", "program": "dft", "energy_above_hull_meV_per_atom": 24, "magnetic_order": "none"}, "notes_on_the_results": {"notes": ["Without the coupling, the valence edge at Γ has three levels within 402 meV. With it, the second pair of levels there lies 305 meV lower than the first, and the third 784 meV lower. The closest fit to one threefold level has a split-off energy of 565 meV. That doesn't count as a value, since levels so far apart may be unrelated, and fit by chance.", "Without the coupling, the conduction edge isn't a threefold level that lies clear of the other bands, so it gets no split-off energy.", "Spins at the valence edge: the band's two branches lie within 1 meV of each other. Near Γ they part by 2αk, with a linear coefficient α of 0.29 eV Å along [1 0 0] and next to nothing across it. The spins keep mostly to one axis, along [0 1 0]. Their component along it makes up 99% of their squared length, with each direction of k weighted by its splitting squared. Rashba's pattern makes up 39% of the spins' squared length, with the same weights.", "Spins at the conduction edge: the band's two branches lie 10 meV apart. The edge lies 0.015 Å⁻¹ from Γ, where time reversal makes them meet, and 1.8 meV lower than the band there. Near Γ they part by 2αk, with a linear coefficient α of 0.35 eV Å along [0 1 0], 0.15 along [1 0 0], and next to nothing at right angles to both. The spins circle round the point at right angles to k, in Rashba's pattern. Their component along any one axis makes up at most 86% of their squared length, with each direction of k weighted by its splitting squared. Rashba's pattern makes up 85% of the spins' squared length, with the same weights."]}, "run_times": {"this_property": ["r²SCAN+SOC single point with band energies (12 atoms, 60 k-points, with a search for the band edges over many further k-points): 75 s on 16 vCPUs (AMD EPYC)."]}}